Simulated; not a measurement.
{"formula": "Ba2AuGaN", "space_group": "P2_1/m", "property": "Bader charges", "method": {"name": "r²SCAN+rVV10, with Bader's analysis of the density", "program": "our DFT code", "known_error": "In our tests on over 100 crystals, our DFT code's and VASP's mean charges of an element differed by 0.01 e in the median, and by about 0.3 e at most, in perchlorates, where our DFT code's match a calculation with all the electrons."}, "notes": ["Sites are numbered by element in the order of the structure's list, and are given only where an element's atoms differ by 0.05 e or more.", "A Bader charge is not an oxidation state: in a salt it's usually smaller, and in an alloy it also counts how the atoms share the space.", "Our own script averages the atoms' charges, and gives any maximum of the density on a bond between two like atoms of a non-metal or metalloid to those atoms.", "Electrons between the atoms, as in an electride, count as an atom's unless the density has a maximum there.", "The values leave out spin–orbit coupling."], "structure": {"cell": {"a": 7.347, "b": 4.368, "c": 8.726, "beta": 110.56}, "sites": [["Ba", "2e", 0.1698, 0.25, 0.3835], ["Ba", "2e", 0.2099, 0.25, 0.9605], ["Au", "2e", 0.648, 0.25, 0.3042], ["Ga", "2e", 0.5546, 0.25, 0.7156], ["N", "2e", 0.8233, 0.25, 0.8352]], "relaxed_in": "r²SCAN+rVV10", "starting_structure": "a calculated one from the Alexandria database"}, "values": {"mean_charges_e": {"Ba": 1.28, "Au": -1.25, "Ga": 0.39, "N": -1.71}, "charges_of_unlike_sites_e": {"Ba1": 1.23, "Ba2": 1.33}, "mean_basin_volumes_Å3": {"Ba": 28.2, "Au": 36.9, "Ga": 19.1, "N": 18.8}}, "ground_state": {"method": "r²SCAN+rVV10", "program": "our DFT code", "energy_above_hull_meV_per_atom": 57, "magnetic_order": "none"}, "run_times": {"this_property": ["Our DFT code, r²SCAN+rVV10 single point with Bader charges (10 atoms, 360 k-points): 19 s on 16 vCPUs (AMD EPYC)."]}}